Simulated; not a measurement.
{"material": "V₄As₃ on CdSe(0001)", "family": "metallic compounds on III–V and II–VI semiconductors", "design": {"semiconductor": "CdSe", "face": "(0001)", "contact": "V4As3"}, "name": "V₄As₃ on CdSe(0001)", "semiconductor": "CdSe", "semiconductor_face": "(0001)", "contact": "V4As3", "contact_structure": "relaxed from COD 1527137", "contact_space_group": "C2/m", "spin": "none, so any magnetic order is left out", "terminating_element": null, "segregated_element": null, "method": "Periodic cells of alternating semiconductor and contact, each with two interfaces and its own orientation of the contact, which takes the strain. The learned potential PET-MAD chose each cell's endings and arrangement. Our DFT code then relaxed all but the semiconductor's middle in r²SCAN (PAW, 480 eV). A barrier joins r²SCAN's Fermi level to the bulk's HSE06 band edges through the electrostatic potential in that middle, with spin–orbit coupling in the valence edge. It is the named face's, and the interface energy is the mean of that face's and the opposite one's. The interface energy is against the bulk semiconductor and the strained contact, whose strain energy is the learned potential's, at the chemical potentials given, which are in the middle of any range that is left free, and against the pure element for any added atoms. That with no reservoir has each cell at the potentials that favour it least, of those that the two crystals allow. A relaxation has settled once its forces are under 0.12 eV/Å and the next step promises under 0.03 eV, or once they are under 0.35 eV/Å and two steps have gained under 0.03 eV.", "check_against_measurements": {"summary": "This method failed its comparison with measurements on such contacts. Against 47 published barriers of cleanly laid contacts on III–V crystals, nearly all pure metals and two on an antimony-covered face, it was 0.30 eV off (root mean square), and 0.19 eV too low on average. The difference between two contacts on one crystal was 0.22 eV off, which is worse than the 0.17 eV of predicting none, though the difference between two semiconductors under one metal did beat that. These compounds, the ordered alloys and interface energies are unchecked. So these values are this method's, and aren't known to be a real contact's.", "properties": {}}, "notes": ["with one cell, the barrier is that of the arrangement found, and another search could give a different one", "on this polar face the barrier is rough, as the potential's slope in the semiconductor's middle is followed in a straight line to the face", "arsenic's chemical potential is against its layers as r²SCAN relaxed them, which lie much further apart than in grey arsenic", "every interface is clean and at 0 K; the search lets the outer 3 to 4 Å of each crystal mix, which for a reactive metal can take up most or all of the contact, as that may be only 11 Å thick", "the search is short and can miss the lowest arrangement, and the barriers have no image lowering or band bending", "the k-mesh is shifted to leave out the zone's centre, so states at a band's very edge aren't sampled; a negative barrier means that the Fermi level lies in the band, and its size is rough", "VASP supplied the band edges' small steps from the k-mesh to the true extrema, and the spin–orbit shift", "the search could add or remove outer atoms, so the element that meets the contact needn't be the one that usually ends this face", "the comparison with measurements above has no II–VI crystal; in a separate one, electron barriers on ZnS, ZnTe and CdTe were nearly 0.4 eV too low"], "caution": "Some of these results are doubtful; see the notes after them.", "electron_barrier_eV": -0.06, "hole_barrier_eV": 1.47, "hse06_band_gap_eV": 1.41, "interface_energy_J_per_m2": 0.74, "interface_energy_with_no_reservoir_J_per_m2": 1.28, "values_are": "means over the cells", "cells_without_a_result": 0, "barrier_standard_error_eV": 0.14, "barrier_standard_error_is": "from the 0.14 eV by which such a contact's cells usually scatter", "chemical_potentials_against_the_elements_eV": {"Cd": -0.76, "Se": -0.76, "V": -0.47, "As": -0.63}, "cells": [{"contact_face": "(001)", "contact_strains_percent": [6.4, -7.0], "area_angstrom2": 114.5, "formula": "As50Cd49Se57V70", "electron_barrier_eV": -0.06, "hole_barrier_eV": 1.47, "interface_energy_J_per_m2": 0.74, "rough_electron_barrier_at_the_opposite_face_eV": 0.45, "depth_of_the_deepest_atom_whose_bonding_differs_from_the_bulks_angstrom": 4.0, "k_mesh": [4, 2, 1], "largest_force_eV_per_angstrom": 0.078, "relaxation_settled": true, "thickest_mixed_layer_angstrom": 0.0, "contact_atoms": 120, "contact_atoms_over_3.6_angstrom_from_the_semiconductors": 86, "structure_from_the_learned_potential": {"lattice_angstrom": [[0.0, 7.528, 0.0], [-15.211, -3.764, 0.0], [-6.268, -2.635, 42.568]], "species": ["V", "V", "V", "V", "V", "V", "V", "V", "V", "V", "V", "V", "V", "V", "V", "As", "As", "As", "As", "As", "V", "V", "V", "V", "V", "As", "As", "As", "As", "As", "Se", "Se", "Se", "Se", "Se", "Se", "Se", "Cd", "Cd", "Cd", "Cd", "Cd", "Cd", "Cd", "Se", "Se", "Se", "Se", "Se", "Se", "Se", "Cd", "Cd", "Cd", "Cd", "Cd", "Cd", "Cd", "Se", "Se", "Se", "Se", "Se", "Se", "Se", "Cd", "Cd", "Cd", "Cd", "Cd", "Cd", "Cd", "Se", "Se", "Se", "Se", "Se", "Se", "Se", "Cd", "Cd", "Cd", "Cd", "Cd", "Cd", "Cd", "Se", "Se", "Se", "Se", "Se", "Se", "Se", "Cd", "Cd", "Cd", "Cd", "Cd", "Cd", "Cd", "Se", "Se", "Se", "Se", "Se", "Se", "Se", "Cd", "Cd", "Cd", "Cd", "Cd", "Cd", "Cd", "Se", "Se", "Se", "Se", "Se", "Se", "Se", "Cd", "Cd", "Cd", "Cd", "Cd", "Cd", "Cd", "Se", "Se", "Se", "Se", "Se", "Se", "Se", "Se", "V", "V", "V", "V", "V", "As", "As", "As", "As", "As", "V", "V", "V", "V", "V", "As", "As", "As", "As", "As", "V", "V", "V", "V", "V", "V", "V", "V", "V", "V", "V", "V", "V", "V", "V", "As", "As", "As", "As", "As", "V", "V", "V", "V", "V", "As", "As", "As", "As", "As", "V", "V", "V", "V", "V", "As", "As", "As", "As", "As", "V", "V", "V", "V", "V", "As", "As", "As", "As", "As", "V", "V", "V", "V", "V", "As", "As", "As", "As", "As", "V", "V", "V", "V", "V", "As", "As", "As", "As", "As"], "cartesian_positions_angstrom": [[-4.012, 0.338, -18.076], [-0.985, 7.122, -18.044], [-10.054, 1.798, -17.977], [-7.051, 1.055, -18.014], [-13.143, 2.582, -17.948], [-3.022, 5.095, -17.49], [-15.203, 0.628, -17.439], [-6.053, 5.786, -17.479], [-9.118, -0.99, -17.447], [-12.167, -0.173, -17.388], [-8.096, 3.748, -17.062], [-5.056, 3.03, -17.072], [-14.274, -2.073, -16.896], [-11.143, 4.639, -16.879], [-1.98, 2.452, -16.864], [-2.52, 0.007, -16.133], [-14.733, 2.997, -16.063], [-11.548, 2.165, -16.056], [-5.501, 0.661, -16.1], [-8.551, 1.265, -16.017], [-4.433, 5.902, -15.686], [-1.519, 5.258, -15.516], [-13.566, 0.819, -15.486], [-7.361, -0.964, -15.521], [-10.52, -0.216, -15.437], [-6.359, 4.239, -15.4], [-9.322, 5.074, -15.333], [-12.557, -1.585, -15.282], [-3.438, 3.639, -15.313], [-0.293, 3.063, -15.172], [-13.102, 2.263, -13.068], [-2.115, 6.006, -13.017], [-6.646, -1.028, -12.965], [-8.722, 2.671, -12.916], [-10.727, -0.968, -12.794], [-4.355, 2.543, -12.787], [-15.216, -1.448, -12.558], [-10.928, 3.854, -12.178], [-4.274, -0.018, -12.162], [-6.594, 3.919, -12.014], [-15.182, 3.476, -11.998], [-13.019, -0.068, -11.813], [-2.191, 3.618, -11.748], [-8.644, 0.34, -11.751], [-4.315, -0.015, -9.45], [-10.921, 3.799, -9.445], [-6.527, 3.806, -9.327], [-0.004, 7.477, -9.33], [-13.036, 0.002, -9.189], [-8.657, 0.055, -9.152], [-2.19, 3.753, -9.136], [-15.207, -1.312, -8.421], [-10.842, -1.279, -8.421], [-13.019, 2.544, -8.409], [-6.446, -1.235, -8.418], [-8.741, 2.621, -8.433], [-2.193, 6.303, -8.407], [-4.409, 2.463, -8.438], [-15.211, -1.255, -5.757], [-10.865, -1.255, -5.757], [-13.038, 2.509, -5.757], [-6.519, -1.255, -5.757], [-8.692, 2.509, -5.757], [-2.173, 6.273, -5.757], [-4.346, 2.509, -5.757], [-13.038, 0.0, -4.877], [-8.692, 0.0, -4.877], [-10.865, 3.764, -4.877], [-4.346, 0.0, -4.877], [-6.519, 3.764, -4.877], [0.0, 0.0, -4.877], [-2.173, 3.764, -4.877], [-13.038, 0.0, -2.212], [-8.692, 0.0, -2.212], [-10.865, 3.764, -2.212], [-4.346, 0.0, -2.212], [-6.519, 3.764, -2.212], [0.0, 0.0, -2.212], [-2.173, 3.764, -2.212], [-15.211, -1.255, -1.332], [-10.865, -1.255, -1.332], [-13.038, 2.509, -1.332], [-6.519, -1.255, -1.332], [-8.692, 2.509, -1.332], [-2.173, 6.273, -1.332], [-4.346, 2.509, -1.332], [-15.211, -1.255, 1.332], [-10.865, -1.255, 1.332], [-13.038, 2.509, 1.332], [-6.519, -1.255, 1.332], [-8.692, 2.509, 1.332], [-2.173, 6.273, 1.332], [-4.346, 2.509, 1.332], [-13.038, 0.0, 2.212], [-8.692, 0.0, 2.212], [-10.865, 3.764, 2.212], [-4.346, 0.0, 2.212], [-6.519, 3.764, 2.212], [0.0, 0.0, 2.212], [-2.173, 3.764, 2.212], [-13.038, 0.0, 4.877], [-8.692, 0.0, 4.877], [-10.865, 3.764, 4.877], [-4.346, 0.0, 4.877], [-6.519, 3.764, 4.877], [0.0, 0.0, 4.877], [-2.173, 3.764, 4.877], [-15.211, -1.255, 5.757], [-10.865, -1.255, 5.757], [-13.038, 2.509, 5.757], [-6.519, -1.255, 5.757], [-8.692, 2.509, 5.757], [-2.173, 6.273, 5.757], [-4.346, 2.509, 5.757], [-15.211, -1.389, 8.427], [-10.89, -1.367, 8.399], [-13.179, 2.594, 8.398], [-6.484, -1.096, 8.452], [-8.705, 2.57, 8.449], [-2.158, 6.383, 8.383], [-4.26, 2.488, 8.533], [-6.447, 3.864, 8.815], [-13.058, 0.043, 8.912], [-8.76, 0.036, 9.194], [-2.043, 3.868, 9.099], [-10.99, 3.66, 9.397], [-4.22, 0.033, 9.639], [-0.152, 0.0, 9.771], [-1.021, 4.821, 11.526], [-4.415, 5.799, 11.648], [-12.994, 0.103, 11.584], [-9.509, -0.487, 11.701], [-2.027, 0.608, 11.861], [-10.68, 2.749, 11.95], [-13.787, 3.466, 11.934], [-6.436, 1.197, 12.368], [-2.378, 5.878, 13.178], [-14.425, 1.306, 13.127], [-11.267, 0.549, 13.141], [-5.496, -0.876, 13.655], [-8.201, -0.244, 13.677], [-8.731, 4.907, 13.95], [-2.816, 3.498, 13.873], [-5.796, 4.248, 13.946], [-14.91, -1.061, 13.861], [-11.814, -1.815, 13.894], [-1.677, 1.27, 14.14], [-7.631, 2.666, 14.28], [-4.768, 2.003, 14.287], [-10.704, 3.483, 14.23], [-13.784, -3.285, 14.209], [-0.542, 6.574, 14.766], [-3.559, -0.151, 14.871], [-9.621, 1.301, 14.909], [-12.648, 2.013, 14.795], [-6.575, 0.599, 15.241], [-10.089, -1.238, 15.598], [-1.022, 4.064, 15.528], [-4.046, 4.848, 15.626], [-13.162, -0.466, 15.545], [-7.064, 5.563, 15.71], [-6.055, 2.952, 16.206], [-3.029, 2.185, 16.163], [-9.094, 3.643, 16.201], [0.008, 1.426, 16.133], [-12.154, 4.422, 16.153], [-14.226, 2.379, 16.682], [-2.029, 6.865, 16.739], [-4.997, -0.016, 16.877], [-8.236, 0.795, 16.894], [-11.194, 1.612, 16.768], [-14.681, -0.003, 17.513], [-2.485, 4.484, 17.564], [-5.525, 5.183, 17.661], [-8.62, -1.581, 17.642], [-11.647, -0.777, 17.551], [-13.573, -2.21, 18.133], [-1.366, 2.301, 18.144], [-4.399, 3.014, 18.192], [-7.48, 3.756, 18.21], [-10.552, 4.54, 18.162], [-12.501, 3.054, 18.291], [-0.28, 0.038, 18.289], [-3.266, 0.79, 18.347], [-6.355, 1.526, 18.348], [-9.464, 2.315, 18.351], [-12.924, 0.772, 19.206], [-0.75, 5.29, 19.229], [-3.761, 6.026, 19.262], [-6.814, -0.756, 19.245], [-9.88, 0.009, 19.235], [-13.351, -1.39, 20.454], [-1.172, 3.118, 20.462], [-4.203, 3.858, 20.482], [-7.245, 4.604, 20.477], [-10.314, -2.162, 20.455], [-0.074, 0.795, 20.633], [-3.103, 1.544, 20.677], [-6.146, 2.288, 20.67], [-9.21, 3.05, 20.649], [-12.269, 3.807, 20.621], [-14.202, 2.222, 20.81], [-2.008, 6.747, 20.843], [-5.047, -0.032, 20.847], [-8.1, 0.724, 20.811], [-11.164, 1.475, 20.803], [-14.646, 0.055, 22.08], [-2.462, 4.575, 22.062], [-5.489, 5.333, 22.062], [-8.53, -1.45, 22.013], [-11.569, -0.704, 22.058], [0.132, 1.521, 22.983], [-2.897, 2.305, 23.026], [-5.919, 3.07, 22.993], [-8.983, 3.813, 22.952], [-12.044, 4.539, 22.958], [-13.987, 3.043, 23.101], [-1.824, 0.044, 23.148], [-4.847, 0.809, 23.152], [-7.858, 1.572, 23.097], [-10.909, 2.299, 23.079], [-12.843, 0.848, 23.603], [-0.726, 5.37, 23.687], [-3.748, 6.121, 23.749], [-6.787, -0.633, 23.687], [-9.749, 0.094, 23.65]]}, "structure_relaxed_in_r2scan": {"lattice_angstrom": [[0.0, 7.528, 0.0], [-15.211, -3.764, 0.0], [-6.258, -2.641, 42.586]], "species": ["V", "V", "V", "V", "V", "V", "V", "V", "V", "V", "V", "V", "V", "V", "V", "As", "As", "As", "As", "As", "V", "V", "V", "V", "V", "As", "As", "As", "As", "As", "Se", "Se", "Se", "Se", "Se", "Se", "Se", "Cd", "Cd", "Cd", "Cd", "Cd", "Cd", "Cd", "Se", "Se", "Se", "Se", "Se", "Se", "Se", "Cd", "Cd", "Cd", "Cd", "Cd", "Cd", "Cd", "Se", "Se", "Se", "Se", "Se", "Se", "Se", "Cd", "Cd", "Cd", "Cd", "Cd", "Cd", "Cd", "Se", "Se", "Se", "Se", "Se", "Se", "Se", "Cd", "Cd", "Cd", "Cd", "Cd", "Cd", "Cd", "Se", "Se", "Se", "Se", "Se", "Se", "Se", "Cd", "Cd", "Cd", "Cd", "Cd", "Cd", "Cd", "Se", "Se", "Se", "Se", "Se", "Se", "Se", "Cd", "Cd", "Cd", "Cd", "Cd", "Cd", "Cd", "Se", "Se", "Se", "Se", "Se", "Se", "Se", "Cd", "Cd", "Cd", "Cd", "Cd", "Cd", "Cd", "Se", "Se", "Se", "Se", "Se", "Se", "Se", "Se", "V", "V", "V", "V", "V", "As", "As", "As", "As", "As", "V", "V", "V", "V", "V", "As", "As", "As", "As", "As", "V", "V", "V", "V", "V", "V", "V", "V", "V", "V", "V", "V", "V", "V", "V", "As", "As", "As", "As", "As", "V", "V", "V", "V", "V", "As", "As", "As", "As", "As", "V", "V", "V", "V", "V", "As", "As", "As", "As", "As", "V", "V", "V", "V", "V", "As", "As", "As", "As", "As", "V", "V", "V", "V", "V", "As", "As", "As", "As", "As", "V", "V", "V", "V", "V", "As", "As", "As", "As", "As"], "cartesian_positions_angstrom": [[-4.008, 0.352, -18.091], [-1.004, 7.133, -18.044], [-10.037, 1.821, -17.991], [-7.03, 1.068, -18.028], [-13.144, 2.588, -17.945], [-3.031, 5.125, -17.487], [-15.201, 0.678, -17.421], [-6.036, 5.815, -17.476], [-9.115, -0.963, -17.444], [-12.164, -0.127, -17.393], [-8.1, 3.668, -17.131], [-5.061, 2.959, -17.157], [-14.296, -2.07, -16.93], [-11.144, 4.606, -16.929], [-2.008, 2.454, -16.9], [-2.516, 0.023, -16.108], [-14.739, 3.013, -16.051], [-11.529, 2.159, -16.042], [-5.497, 0.644, -16.087], [-8.533, 1.262, -16.025], [-4.425, 5.906, -15.669], [-1.518, 5.262, -15.498], [-13.576, 0.822, -15.458], [-7.374, -0.941, -15.504], [-10.507, -0.19, -15.44], [-6.337, 4.241, -15.438], [-9.304, 5.061, -15.37], [-12.551, -1.549, -15.316], [-3.47, 3.639, -15.333], [-0.309, 3.062, -15.193], [-13.092, 2.287, -13.066], [-2.091, 6.009, -12.986], [-6.623, -1.056, -12.943], [-8.719, 2.656, -12.895], [-10.72, -1.008, -12.775], [-4.354, 2.541, -12.773], [-15.224, -1.457, -12.573], [-10.922, 3.828, -12.151], [-4.254, -0.024, -12.137], [-6.587, 3.889, -12.008], [-15.172, 3.483, -11.982], [-13.026, -0.07, -11.846], [-2.183, 3.618, -11.757], [-8.63, 0.308, -11.76], [-4.317, -0.021, -9.422], [-10.92, 3.793, -9.418], [-6.527, 3.797, -9.317], [-0.001, 7.473, -9.312], [-13.037, -0.002, -9.212], [-8.66, 0.046, -9.15], [-2.185, 3.745, -9.142], [-15.201, -1.313, -8.426], [-10.848, -1.276, -8.428], [-13.021, 2.53, -8.41], [-6.452, -1.243, -8.42], [-8.74, 2.61, -8.439], [-2.188, 6.29, -8.41], [-4.404, 2.463, -8.442], [-15.211, -1.255, -5.757], [-10.865, -1.255, -5.757], [-13.038, 2.509, -5.757], [-6.519, -1.255, -5.757], [-8.692, 2.509, -5.757], [-2.173, 6.273, -5.757], [-4.346, 2.509, -5.757], [-13.038, 0.0, -4.877], [-8.692, 0.0, -4.877], [-10.865, 3.764, -4.877], [-4.346, 0.0, -4.877], [-6.519, 3.764, -4.877], [0.0, 0.0, -4.877], [-2.173, 3.764, -4.877], [-13.038, 0.0, -2.212], [-8.692, 0.0, -2.212], [-10.865, 3.764, -2.212], [-4.346, 0.0, -2.212], [-6.519, 3.764, -2.212], [0.0, 0.0, -2.212], [-2.173, 3.764, -2.212], [-15.211, -1.255, -1.332], [-10.865, -1.255, -1.332], [-13.038, 2.509, -1.332], [-6.519, -1.255, -1.332], [-8.692, 2.509, -1.332], [-2.173, 6.273, -1.332], [-4.346, 2.509, -1.332], [-15.211, -1.255, 1.332], [-10.865, -1.255, 1.332], [-13.038, 2.509, 1.332], [-6.519, -1.255, 1.332], [-8.692, 2.509, 1.332], [-2.173, 6.273, 1.332], [-4.346, 2.509, 1.332], [-13.038, 0.0, 2.212], [-8.692, 0.0, 2.212], [-10.865, 3.764, 2.212], [-4.346, 0.0, 2.212], [-6.519, 3.764, 2.212], [0.0, 0.0, 2.212], [-2.173, 3.764, 2.212], [-13.038, 0.0, 4.877], [-8.692, 0.0, 4.877], [-10.865, 3.764, 4.877], [-4.346, 0.0, 4.877], [-6.519, 3.764, 4.877], [0.0, 0.0, 4.877], [-2.173, 3.764, 4.877], [-15.211, -1.255, 5.757], [-10.865, -1.255, 5.757], [-13.038, 2.509, 5.757], [-6.519, -1.255, 5.757], [-8.692, 2.509, 5.757], [-2.173, 6.273, 5.757], [-4.346, 2.509, 5.757], [-15.239, -1.375, 8.423], [-10.878, -1.365, 8.396], [-13.201, 2.579, 8.381], [-6.485, -1.108, 8.451], [-8.706, 2.568, 8.443], [-2.213, 6.378, 8.375], [-4.276, 2.474, 8.536], [-6.454, 3.858, 8.822], [-13.062, 0.024, 8.899], [-8.742, 0.042, 9.23], [-2.074, 3.875, 9.139], [-11.014, 3.657, 9.376], [-4.253, 0.021, 9.708], [-0.189, -0.012, 9.743], [-1.009, 4.859, 11.561], [-4.384, 5.754, 11.704], [-12.994, 0.142, 11.593], [-9.561, -0.478, 11.712], [-2.035, 0.591, 11.86], [-10.647, 2.732, 11.923], [-13.755, 3.499, 11.892], [-6.446, 1.044, 12.389], [-2.338, 5.873, 13.306], [-14.412, 1.35, 13.134], [-11.319, 0.574, 13.194], [-5.416, -0.934, 13.738], [-8.315, -0.236, 13.716], [-8.732, 4.878, 13.917], [-2.811, 3.468, 13.848], [-5.772, 4.212, 13.968], [-14.905, -1.063, 13.833], [-11.807, -1.827, 13.878], [-1.645, 1.261, 14.111], [-7.625, 2.668, 14.256], [-4.758, 1.997, 14.246], [-10.74, 3.487, 14.19], [-13.788, -3.289, 14.142], [-0.496, 6.581, 14.802], [-3.534, -0.119, 14.901], [-9.636, 1.341, 14.932], [-12.664, 2.03, 14.818], [-6.586, 0.575, 15.221], [-10.056, -1.231, 15.567], [-1.024, 4.049, 15.506], [-4.014, 4.873, 15.607], [-13.157, -0.47, 15.528], [-7.052, 5.574, 15.659], [-6.046, 2.912, 16.176], [-3.008, 2.181, 16.139], [-9.088, 3.642, 16.165], [0.029, 1.428, 16.125], [-12.165, 4.419, 16.144], [-14.215, 2.375, 16.727], [-2.015, 6.835, 16.736], [-5.005, -0.006, 16.873], [-8.222, 0.787, 16.889], [-11.211, 1.596, 16.777], [-14.678, -0.005, 17.512], [-2.474, 4.481, 17.569], [-5.519, 5.191, 17.646], [-8.608, -1.573, 17.632], [-11.644, -0.782, 17.544], [-13.571, -2.222, 18.114], [-1.372, 2.296, 18.125], [-4.399, 3.014, 18.173], [-7.474, 3.759, 18.17], [-10.54, 4.529, 18.128], [-12.487, 3.054, 18.307], [-0.283, 0.04, 18.302], [-3.267, 0.779, 18.343], [-6.352, 1.522, 18.338], [-9.455, 2.304, 18.336], [-12.922, 0.777, 19.237], [-0.76, 5.304, 19.266], [-3.763, 6.04, 19.303], [-6.806, -0.747, 19.288], [-9.875, 0.013, 19.261], [-13.338, -1.398, 20.437], [-1.163, 3.114, 20.449], [-4.192, 3.853, 20.463], [-7.232, 4.594, 20.444], [-10.298, -2.174, 20.427], [-0.067, 0.798, 20.647], [-3.095, 1.553, 20.683], [-6.135, 2.294, 20.666], [-9.199, 3.048, 20.644], [-12.253, 3.803, 20.636], [-14.197, 2.245, 20.825], [-2.011, 6.775, 20.864], [-5.042, -0.004, 20.862], [-8.093, 0.753, 20.816], [-11.152, 1.49, 20.806], [-14.618, 0.06, 22.046], [-2.439, 4.589, 22.024], [-5.471, 5.345, 22.01], [-8.5, -1.439, 21.947], [-11.55, -0.696, 22.01], [0.147, 1.536, 22.988], [-2.895, 2.327, 23.03], [-5.917, 3.095, 22.997], [-8.964, 3.83, 22.945], [-12.018, 4.551, 22.957], [-13.961, 3.064, 23.114], [-1.823, 0.066, 23.176], [-4.86, 0.829, 23.175], [-7.85, 1.58, 23.104], [-10.879, 2.307, 23.079], [-12.82, 0.862, 23.57], [-0.712, 5.384, 23.671], [-3.755, 6.137, 23.749], [-6.79, -0.638, 23.68], [-9.725, 0.09, 23.613]]}}], "notes_on_the_results": {"notes": ["in cell 1 the two interfaces together are rich in the semiconductor's anions, as the search could choose among a face's endings and add atoms; a real contact with fewer to draw on could have another barrier", "at electron barriers under 0.16 eV the Fermi level is inside r²SCAN's own conduction band, whose electrons may hold the barrier up", "the search could add or remove atoms at the chemical potentials given, as if from a reservoir, and the interface energy includes what that gained; had the two crystals been their only source, with pure elements left over, the same cells would give 1.28 J/m², or less if those elements reacted in turn", "the calculated gap is 0.2 to 0.4 eV narrower than the measured one"]}, "run_times": ["structure search with the learned potential PET-MAD (226 atoms): 1,506 s on 16 vCPUs (AMD EPYC).", "r²SCAN relaxation in our DFT code (226 atoms): 446 s on 60 vCPUs (AMD EPYC).", "r²SCAN single point in our DFT code (226 atoms): 765 s on 60 vCPUs (AMD EPYC)."]}